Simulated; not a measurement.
{"formula": "ScZrCo2Al", "space_group": "Imm2", "property": "orbital make-up of the electronic states", "method": {"name": "r²SCAN, with Löwdin's projections of the states", "program": "our DFT code", "known_error": "In our tests on 61 crystals, our DFT code and VASP agreed within 0.05 eV on a centre and 1 point on a share nine times in ten, but another choice of orbitals often changes a share by 10 to 60% of itself, and typically moves a centre by 0.1 eV, or by 0.3 for an early metal's d and 0.7 for a metal's p."}, "notes": ["Our DFT code projects the states on free atoms' orbitals, made orthogonal by Löwdin's method, and our own script averages over energy, so counts and shares are approximate.", "A shell's centre is the mean energy of the middle 80% of its filled states, over all its element's atoms, and its marks are the means around their 10% and 90% points. Its count includes its share of the bonds, so a formally empty shell has one too.", "Energies are from the Fermi level, and states are counted down to −12 eV, or −17 for Sc 3d, Zr 4d and Al 3p. A shell may have gaps between its marks, so its centre is a mean and needn't be a level. Weight in a distant band can pull a mark far out, and the centre too.", "Densities of states are of both spins, and are converged to about 5%, except beside narrow peaks and in dips. Those at the Fermi level are averaged over about 0.1 eV, so beside a steep edge they take in its tail.", "The rest of the states lies in shells that aren't named, such as most elements' outer s, or in no orbital, as between the atoms. Most metals' empty p shells aren't projected on, so their neighbours' counts and shares take in part of that weight.", "The d shell of Sc is wide enough to take in part of the neighbours' states, so its weight in the filled states and at the Fermi level can be too high.", "The remaining notes are on the crystal's structure and ground state.", "r²SCAN puts the magnetic metals Cr, Fe and Co too low in energy beside many of their compounds, so one that has been made can seem unstable, most of all where that element is among its competing phases.", "r²SCAN can give a metal moments that are too large, or that the real one lacks, and can choose the wrong order."], "caution": "The crystal's structure or ground state is in some doubt; see the notes after the results.", "structure": {"cell": {"a": 4.129, "b": 5.146, "c": 7.513}, "sites": [["Sc", "2a", 0, 0, 0], ["Zr", "2a", 0, 0, 0.4185], ["Co", "4d", 0, 0.2831, 0.7079], ["Al", "2b", 0, 0.5, 0.2075]], "relaxed_in": "r²SCAN", "starting_structure": "a calculated one from the Open Quantum Materials Database"}, "values": {"filled_shells": {"Sc 3d": {"electrons_per_atom": 1.9, "centre_eV": -2.02, "lower_mark_eV": -4.3, "upper_mark_eV": -0.4}, "Zr 4d": {"electrons_per_atom": 3.1, "centre_eV": -2.23, "lower_mark_eV": -4.4, "upper_mark_eV": -0.5}, "Co 3d": {"electrons_per_atom": 7.9, "centre_eV": -2.01, "lower_mark_eV": -3.3, "upper_mark_eV": -0.9}, "Al 3p": {"electrons_per_atom": 2.6, "centre_eV": -2.81, "lower_mark_eV": -4.9, "upper_mark_eV": -0.6}}, "states_at_the_fermi_level_per_eV_per_atom": 0.53, "mean_states_per_eV_per_atom_in_ranges_from_the_fermi_level": {"−1.5 to 0 eV": 0.99, "−0.3 to 0 eV": 0.56, "0 to 0.3 eV": 0.5, "0 to 1.5 eV": 0.9}, "shares_at_the_fermi_level_percent": {"Co 3d": 29, "Zr 4d": 25, "Sc 3d": 17, "Al 3p": 14, "the rest": 14}, "states_at_the_fermi_level_per_eV_per_atom_of_its_element": {"Sc 3d": 0.46, "Zr 4d": 0.65, "Co 3d": 0.38, "Al 3p": 0.38}}, "ground_state": {"method": "r²SCAN", "program": "our DFT code", "energy_above_hull_meV_per_atom": 70, "magnetic_order": "antiferromagnetic", "kind_of_order_is_decided_in_this_method": false}, "notes_on_the_results": {"notes": ["Within 1.5 eV of the Fermi level the density of states, per eV and atom and averaged over about 0.1 eV, is highest (1.83) at the lower end of that range. Within 1.5 eV of the Fermi level it is lowest (0.47) at +0.15 eV.", "The remaining notes are on the crystal's structure and ground state.", "The magnetic order is undecided, since the lowest states are too close to rank with confidence."]}, "run_times": {"this_property": ["Our DFT code, r²SCAN single point with density of states (10 atoms, 10×10×10 k-mesh, 18×18×18 k-mesh for the density of states, spin-polarised): 4.1 min on 16 vCPUs (AMD EPYC)."]}}